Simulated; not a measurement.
{"material": "amorphous Co₆₄B₁₅Fe₁₂Zr₉", "nominal_atomic_percent": {"B": 15.0, "Co": 64.0, "Fe": 12.0, "Zr": 9.0}, "how_its_cells_were_made": "The learned potential PET-OMat-S 1.0 cooled 4 melts of about 100 atoms (starting temperature 3300 to 3500 K) at 90 to 96 K/ps, with its pressure corrected to DFT's, to 45% of their starting temperature, and then to 300 K in a few ps. VASP, in r²SCAN at one k-point, with collinear spin from a ferromagnetic start, then relaxed each glass's atoms and volume at 0 K. So fast a quench leaves more disorder than a real glass has, and the composition may really crystallise or unmix.", "cell": "Number 1 of 4. One cell's values scatter about the glass's.", "atoms_in_the_cell": {"B": 15, "Co": 63, "Fe": 12, "Zr": 9}, "structure": {"method": "A learned potential's quench, relaxed in r²SCAN by VASP.", "cubic_cell_side_angstrom": 10.336, "positions_angstrom": {"B": [[5.93, 3.5, 6.79], [4.34, 4.43, 10.13], [6.28, 1.16, 9.69], [6.79, 8.85, 1.31], [4.24, 8.18, 9.14], [2.37, 9.48, 4.22], [3.9, 0.23, 0.73], [5.29, 0.58, 4.77], [6.61, 2.36, 0.71], [0.78, 3.72, 4.46], [9.48, 0.56, 8.81], [3.05, 2.45, 6.54], [7.52, 9.03, 7.28], [4.31, 6.76, 5.06], [9.84, 4.47, 8.1]], "Co": [[7.48, 0.45, 8.2], [3.4, 9.19, 2.43], [9.04, 10.08, 3.91], [8.1, 5.88, 5.32], [8.26, 3.33, 1.79], [2.23, 7.35, 8.56], [0.42, 7.63, 10.1], [3.28, 3.83, 1.9], [1.1, 2.25, 5.97], [9.83, 1.33, 2.11], [6.94, 9.97, 5.58], [0.35, 7.95, 6.87], [8.73, 8.06, 0.59], [1.02, 5.8, 7.26], [2.57, 7.26, 3.74], [1.21, 2.75, 2.53], [5.04, 2.79, 5.1], [7.8, 6.27, 9.49], [3.26, 9.24, 7.67], [4.82, 10.15, 9.38], [2.06, 1.14, 0.93], [2.43, 7.55, 5.98], [8.95, 8.69, 8.62], [0.4, 4.47, 1.29], [6.64, 6.91, 1.17], [5.77, 5.3, 5.77], [0.42, 8.55, 4.61], [0.3, 6.66, 2.39], [9.34, 2.43, 8.01], [8.28, 1.42, 10.32], [6.69, 8.58, 9.54], [3.28, 0.91, 5.34], [1.78, 5.06, 3.31], [8.73, 5.67, 1.25], [1.36, 3.59, 7.94], [9.17, 6.35, 7.55], [5.94, 0.38, 1.14], [4.57, 2.26, 0.09], [4.81, 8.46, 0.81], [4.89, 7.25, 3.11], [6.25, 7.58, 5.17], [7.77, 4.44, 7.29], [10.32, 10.23, 0.1], [5.71, 3.27, 2.31], [9.52, 2.4, 4.24], [3.07, 5.32, 8.72], [2.67, 2.99, 4.35], [4.4, 6.94, 7.2], [8.31, 10.03, 1.65], [4.91, 5.48, 1.56], [5.19, 6.52, 9.68], [4.01, 3.23, 8.17], [9.44, 4.72, 3.47], [6.94, 5.31, 2.92], [8.77, 4.06, 9.77], [0.31, 6.19, 4.95], [6.48, 4.42, 0.25], [5.58, 8.9, 7.42], [7.31, 3.77, 4.65], [5.53, 4.94, 8.19], [0.61, 5.39, 9.59], [1.06, 0.79, 4.06], [1.71, 9.87, 6.16]], "Fe": [[8.64, 8.09, 5.84], [4.3, 9.03, 5.15], [6.8, 2.89, 8.76], [0.1, 2.44, 0.02], [7.56, 2.12, 6.28], [5.96, 9.35, 3.25], [0.85, 9.35, 8.48], [9.77, 4.1, 6.02], [2.33, 3.55, 10.18], [6.88, 6.91, 7.43], [4.5, 4.85, 3.76], [2.59, 9.23, 10.23]], "Zr": [[7.13, 1.47, 3.41], [3.93, 1.34, 2.91], [2.68, 6.48, 0.96], [9.63, 0.29, 6.37], [0.84, 9.14, 2.15], [5.09, 1.1, 7.19], [8.29, 7.63, 3.22], [2.97, 4.85, 6.0], [2.1, 1.24, 8.56]]}}, "density": {"method": "The volume that VASP's r²SCAN gave after the learned potential's quench.", "known_error": "Against 31 measured amorphous metals it was 3% high on average, and its root-mean-square error in a change was 9%.", "g_per_cm3": 8.07}}